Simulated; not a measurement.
{"formula": "PdAl2", "space_group": "Pnma", "property": "orbital make-up of the electronic states", "method": {"name": "r²SCAN, with Löwdin's projections of the states", "program": "our DFT code", "known_error": "In our tests on 61 crystals, our DFT code and VASP agreed within 0.05 eV on a centre and 1 point on a share nine times in ten, but another choice of orbitals often changes a share by 10 to 60% of itself, and typically moves a centre by 0.1 eV, or by 0.3 for an early metal's d and 0.7 for a metal's p."}, "notes": ["Our DFT code projects the states on free atoms' orbitals, made orthogonal by Löwdin's method, and our own script averages over energy, so counts and shares are approximate.", "A shell's centre is the mean energy of the middle 80% of its filled states, over all its element's atoms, and its marks are the means around their 10% and 90% points. Its count includes its share of the bonds, so a formally empty shell has one too.", "Energies are from the Fermi level, and states are counted down to −12 eV, or −17 for Al 3p. A shell may have gaps between its marks, so its centre is a mean and needn't be a level. Weight in a distant band can pull a mark far out, and the centre too.", "Densities of states are of both spins, and are converged to about 5%, except beside narrow peaks and in dips. Those at the Fermi level are averaged over about 0.1 eV, so beside a steep edge they take in its tail.", "The rest of the states lies in shells that aren't named, such as most elements' outer s, or in no orbital, as between the atoms. Most metals' empty p shells aren't projected on, so their neighbours' counts and shares take in part of that weight."], "caution": "The crystal's structure or ground state is in some doubt; see the notes after the results.", "values": {"filled_shells": {"Pd 4d": {"electrons_per_atom": 9.3, "centre_eV": -5.03, "lower_mark_eV": -6.7, "upper_mark_eV": -3.3}, "Al 3p": {"electrons_per_atom": 2.2, "centre_eV": -4.85, "lower_mark_eV": -9.0, "upper_mark_eV": -1.4}}, "states_at_the_fermi_level_per_eV_per_atom": 0.23, "mean_states_per_eV_per_atom_in_ranges_from_the_fermi_level": {"−1.5 to 0 eV": 0.17, "−0.3 to 0 eV": 0.14, "0 to 0.3 eV": 0.27, "0 to 1.5 eV": 0.41}, "shares_at_the_fermi_level_percent": {"Al 3p": 46, "Pd 4d": 21, "the rest": 32}, "states_at_the_fermi_level_per_eV_per_atom_of_its_element": {"Pd 4d": 0.15, "Al 3p": 0.16}}, "structure": {"cell": {"a": 5.316, "b": 4.173, "c": 8.088}, "sites": [["Pd", "4c", 0.2286, 0.25, 0.153], ["Al", "4c", 0.0802, 0.25, 0.8222], ["Al", "4c", 0.1682, 0.25, 0.4682]], "relaxed_in": "r²SCAN", "starting_structure": "a calculated one from the Alexandria database"}, "ground_state": {"method": "r²SCAN", "program": "our DFT code", "energy_above_hull_meV_per_atom": 51, "magnetic_order": "none"}, "notes_on_the_results": {"notes": ["Within 1.5 eV of the Fermi level the density of states, per eV and atom and averaged over about 0.1 eV, is highest (0.51) at +0.95 eV. Within 1.5 eV of the Fermi level it is lowest (0.12) at −0.25 eV.", "The remaining notes are on the crystal's structure and ground state.", "Another structure of this formula, one from the Materials Project in space group Fm-3m, lies 12 meV per atom below the crystal."]}, "run_times": {"this_property": ["Our DFT code, r²SCAN single point with density of states (12 atoms, 315 k-points, 1,664-point k-mesh for the density of states): 12 s on 16 vCPUs (AMD EPYC)."]}}